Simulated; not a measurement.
{"formula": "CrVS3", "space_group": "R-3", "property": "band gap", "method": {"name": "HSE06, without phonons or spin–orbit coupling", "program": "dft", "known_error": "In our tests on 44 magnetic insulators of 3d metals, HSE06 missed the measured gap, mostly an edge of absorption, by 0.7 eV on average, and was usually too wide."}, "notes": ["Whether the gap is direct is judged in the zone of the magnetic cell, which is twice as large as the crystal's primitive cell and folds its bands.", "HSE06 can open a false gap in a magnetic chalcogenide, pnictide or intermetallic compound of V, Cr, Fe, Co or Ni that is really a metal, or make a real gap far too wide: in one of our tests three times the measured one.", "The remaining notes are on the crystal's structure and ground state.", "r²SCAN can choose the wrong magnetic order, or give one to a crystal that really has none."], "caution": "The crystal's structure or ground state is in some doubt; see the notes after the results.", "structure": {"cell": {"a": 5.99, "c": 16.458}, "sites": [["Cr", "6c", 0, 0, 0.1583], ["V", "6c", 0, 0, 0.3402], ["S", "18f", -0.0153, 0.3344, 0.5822]], "relaxed_in": "r²SCAN", "starting_structure": "a calculated one from the Alexandria database"}, "values": {"band_gap_eV": 1.52, "gap_type": "direct", "least_direct_gap_eV": 1.52}, "ground_state": {"method": "r²SCAN", "program": "dft", "energy_above_hull_meV_per_atom": 31, "band_gap_eV": 0.52, "magnetic_order": "antiferromagnetic"}, "notes_on_the_results": {"notes": ["The remaining notes are on the crystal's structure and ground state.", "Another structure of this formula, one from Alexandria in space group P2_1/m, lies 20 meV per atom below the crystal.", "In its magnetic order, a distortion strains the crystal by up to 1.6% and shifts atoms by up to 0.08 Å, which is averaged out in the structure that is given."]}, "run_times": {"this_property": ["HSE06 single point with band energies (20 atoms, 24 k-points, bands at 11 k-points, spin-polarised): 61 s on 16 vCPUs (AMD EPYC)."]}}